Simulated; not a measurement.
{"material": "amorphous Sb₃₂Se₆₈", "family": "selector and phase-change alloys", "design": {"base": "Se", "second": "Sb", "second_percent": 32, "third": null, "third_percent": 0, "fourth": null, "fourth_percent": 0}, "nominal_atomic_percent": {"Sb": 32.0, "Se": 68.0}, "method": "One cell of this glass. A learned potential (a NEP) made a melt of about 100 atoms at 1400 K. The DFT code then cooled it on r²SCAN+rVV10's own forces, from 1200 to 300 K at 14 K/ps under 0.3 GPa, at Γ, with large-core PAW datasets, a cutoff of 300 eV, a smearing of 0.15 eV, steps of 10 fs and a loose convergence of the electrons. It then relaxed the atoms and the volume at 0 K, with its usual datasets. One cell's values scatter about the glass's. The load was chosen to bring six trial glasses near their measured densities when a learned potential cooled them. So fast a quench leaves more disorder than a real glass has, and the composition may really crystallise or unmix. The DFT code calculated the cells in r²SCAN+rVV10 at Γ, without spin. A cell counts as relaxed if no force is over 0.15 eV/Å. A learned potential proposes how the ions follow a strain or a field, and directions in which it slides are pinned. That can leave one cell's modulus a fifth too high. The moduli are Voigt's averages, an upper bound. Neighbours are counted within 0.4 Å of the sum of their covalent radii but not across four-membered rings, and their means are over the atoms. The mean bond length averages each kind of bond's median. The formation energy is from the elements' crystals, in the same build and at the same cutoff but on their own k-meshes, with no correction. The electrons' responses are plain r²SCAN's. ε∞ and the Born charges are by perturbation theory, on a shifted 2×2×2 mesh. The spectrum is the DFT code's, of independent electrons on a 2×2×2 mesh, with the empty bands raised by HSE06's shift. Tauc's line is fitted where α is 100,000 to 400,000 per cm. The index is at 1550 nm, from that spectrum alone. The index leaves out the defects' absorption, below the Tauc gap or under 0.25 eV in r²SCAN. From that cut up to the foot of the range of Tauc's fit, or to 0.2 eV above the cut if that is higher, ε₂ is capped by a curve of Tauc's form, (1 − cut/E)², which is scaled to meet the spectrum there, so that ε₂ falls to zero with no step. That shape is a choice. The cut, and the share of ε₂ that the cap keeps, are the whole glass's. A nearly gapless cell's index can be a fifth from the others'. In plain r²SCAN this cell's gap is 1.23 eV at Γ, but 1.13 eV on the spectrum's mesh, so a gap at Γ overstates its band gap.", "check_against_measurements": "None of these values has been checked against measurements.", "atoms_in_the_cell": {"Sb": 32, "Se": 68}, "density_g_per_cm3": 4.945, "youngs_modulus_gpa": null, "mean_coordination": 2.36, "mean_bond_length_angstrom": 2.583, "formation_energy_ev_per_atom": -0.128, "static_dielectric_constant": 18.812, "refractive_index": 3.04, "tauc_gap_ev": 1.508, "bulk_modulus_gpa": null, "shear_modulus_gpa": null, "electronic_dielectric_constant": 9.327, "hse06_gap_between_levels_at_gamma_ev": 1.633, "failures": [], "structure_relaxed_by_dft": {"cubic_cell_side_angstrom": 14.6, "positions_angstrom": {"Sb": [[3.722, 8.386, 2.064], [3.703, 5.693, 11.347], [10.685, 13.245, 5.023], [6.217, 3.945, 2.876], [1.87, 11.55, 3.603], [2.396, 0.696, 13.662], [2.815, 1.931, 6.685], [7.679, 1.432, 0.17], [12.094, 3.297, 7.183], [11.589, 2.68, 0.113], [0.831, 14.316, 8.536], [8.405, 8.303, 13.22], [13.684, 6.822, 3.927], [5.023, 12.683, 0.289], [6.41, 6.968, 5.716], [8.434, 9.895, 6.797], [2.115, 11.51, 12.439], [6.616, 3.923, 12.379], [2.184, 4.947, 4.573], [7.394, 10.599, 1.59], [4.171, 12.411, 6.176], [11.448, 11.408, 12.275], [11.747, 7.275, 7.143], [6.284, 14.465, 3.279], [6.27, 8.368, 9.81], [9.523, 3.01, 4.552], [2.558, 9.339, 9.218], [11.827, 6.865, 12.491], [14.512, 0.455, 2.316], [7.874, 14.441, 7.218], [10.12, 8.691, 3.391], [10.283, 0.827, 10.14]], "Se": [[4.478, 11.328, 3.777], [1.403, 9.053, 2.978], [4.861, 0.227, 9.294], [8.357, 3.683, 1.359], [9.905, 10.948, 2.036], [1.097, 6.113, 7.597], [12.565, 8.626, 2.458], [11.334, 1.141, 4.463], [3.145, 13.156, 9.058], [7.487, 4.805, 10.054], [5.233, 9.59, 7.853], [6.679, 13.336, 9.293], [0.537, 7.729, 10.222], [4.39, 6.563, 3.722], [7.105, 9.227, 4.622], [3.076, 10.971, 0.19], [3.447, 4.65, 0.762], [5.293, 1.636, 1.063], [9.56, 5.974, 13.295], [7.358, 12.849, 5.245], [4.409, 13.896, 12.698], [2.355, 6.706, 0.525], [13.412, 6.036, 14.425], [12.321, 5.318, 8.819], [9.489, 3.224, 7.164], [14.323, 12.399, 9.932], [10.415, 13.402, 13.588], [10.807, 9.968, 5.617], [2.356, 4.396, 8.921], [0.673, 8.038, 12.557], [1.174, 1.328, 10.607], [13.264, 13.106, 5.464], [3.562, 0.104, 4.942], [7.061, 11.459, 13.741], [10.922, 9.16, 13.733], [12.506, 1.457, 9.038], [13.351, 11.591, 3.657], [4.348, 3.126, 11.489], [11.454, 5.839, 4.937], [14.544, 10.188, 13.176], [5.497, 5.824, 9.241], [7.581, 8.05, 1.053], [5.685, 6.206, 13.093], [10.085, 9.471, 9.554], [12.014, 3.663, 12.3], [2.35, 14.498, 1.53], [12.539, 9.324, 9.65], [0.751, 2.716, 5.416], [11.827, 14.532, 12.051], [8.513, 14.282, 1.921], [0.419, 3.413, 9.891], [14.13, 8.121, 6.163], [9.916, 3.118, 11.39], [13.995, 1.709, 0.089], [4.095, 8.742, 11.282], [11.954, 4.972, 1.323], [13.139, 12.912, 1.662], [13.424, 10.943, 8.2], [9.316, 11.329, 10.801], [0.588, 13.539, 12.86], [8.459, 7.378, 7.548], [2.211, 3.485, 2.415], [4.251, 3.943, 5.821], [3.048, 7.491, 7.463], [1.756, 11.391, 6.231], [7.005, 2.047, 4.705], [7.931, 5.603, 4.115], [10.13, 13.232, 7.601]]}}, "notes_on_the_results": {"why_null": "Values of youngs_modulus_gpa, bulk_modulus_gpa and shear_modulus_gpa that aren't known to be sound are left out."}, "run_times": ["melt and quench on a learned NEP in LAMMPS, and an anneal on PET-MAD-S 1.6, of which only 4 hot melts are used here, 6 runs (100 atoms): 782 to 1,170 s each on 4 vCPUs (AMD EPYC, Intel Xeon).", "r²SCAN+rVV10 dynamics in the DFT code, for one of a quench's four stages, 16 runs (100 atoms): 2,436 to 10,762 s each on 16 vCPUs (AMD EPYC, Intel Xeon).", "r²SCAN+rVV10 relaxation, 4 runs (100 atoms): 344 to 625 s each on 8 vCPUs (Intel Xeon).", "r²SCAN+rVV10 elastic constants in the DFT code, with the ions' moves proposed by the learned potential PET-MAD-S 1.6, 4 runs (100 atoms): 198 to 480 s each on 16 vCPUs (AMD EPYC, Intel Xeon).", "r²SCAN optical spectrum and HSE06 levels in the DFT code, 4 runs (100 atoms): 107 to 458 s each on 16 vCPUs (AMD EPYC, Intel Xeon).", "r²SCAN response to a field in the DFT code, 4 runs (100 atoms): 529 to 1,059 s each on 16 vCPUs (Intel Xeon).", "r²SCAN+rVV10 force constants in the DFT code, along moves proposed by the learned potential PET-MAD-S 1.6, 4 runs (100 atoms): 186 to 278 s each on 16 vCPUs (AMD EPYC, Intel Xeon)."]}